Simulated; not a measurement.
{"formula": "Pb5ZrTi4O15", "space_group": "Cmm2", "property": "surface energy and band edges", "of": {"face": "(0 1 0)", "termination": "half a plane of O, with PbTiO at 1.37 Å, 2 O at 2.72 Å, PbTiO at 4.07 Å, 2 O at 5.45 Å and PbZrO at 6.91 Å beneath it as cut"}, "method": {"name": "r²SCAN on a slab, with HSE06 for the band edges that are marked so", "program": "dft", "known_error": "In our tests on ten faces, ionisation energies were on average 0.4 eV off in HSE06 and 0.8 in r²SCAN, and up to 1.1 and 1.7 too low (MgO), and seven faces' affinities 0.3 and 0.4 eV off on average, and up to 0.9 and 1.2; the surface energy is untested."}, "notes": ["The cut leaves half of one plane on each side, and a face that ends in a whole plane can have very different values.", "The cut breaks 16.5 Pb–O (2.49 to 2.82 Å) and 8.3 Ti–O (1.98 Å) bonds per nm², for the two new faces together.", "The slab is bare and stoichiometric. A learned potential (PET-OMat) chose its cut and starting positions, from which r²SCAN relaxed it, with its middle held. A reconstruction may have been missed.", "The remaining notes are on the crystal's structure and ground state.", "The gap in r²SCAN is typically 20 to 30% too narrow, by our tests."], "structure": {"cell": {"a": 5.526, "b": 27.645, "c": 4.381}, "sites": [["Pb", "2a", 0, 0, 0], ["Pb", "4e", 0, 0.2004, -0.0056], ["Pb", "4e", 0, 0.3974, 0.9962], ["Zr", "2b", 0, 0.5, 0.4433], ["Ti", "4e", 0, 0.1025, 0.4478], ["Ti", "4e", 0, 0.2991, 0.4461], ["O", "2b", 0, 0.5, 0.8924], ["O", "4c", 0.25, 0.25, 0.3507], ["O", "4e", 0, 0.103, 0.8459], ["O", "4e", 0, 0.2997, 0.8443], ["O", "8f", 0.2403, 0.0529, 0.3517], ["O", "8f", 0.2484, 0.3485, 0.3477]], "relaxed_in": "r²SCAN", "starting_structure": "a calculated one from the Materials Project", "slab": {"atoms": 50, "thickness_A": 27.6, "surface_cell": {"a": 4.38, "b": 5.53, "gamma": 90.0}}}, "values": {"surface_energy_J_per_m2": 1.07, "ionisation_energy_eV": 6.11, "electron_affinity_eV": 3.81, "ionisation_energy_hse06_eV": 6.5, "electron_affinity_hse06_eV": 3.29, "gap_at_face_eV": 2.3, "tensile_surface_stress_averaged_over_directions_N_per_m": -0.6, "outer_atoms_move_out_from_slab_middle_A": {"O": -0.2}}, "ground_state": {"method": "r²SCAN", "program": "dft", "energy_above_hull_meV_per_atom": 10, "magnetic_order": "none"}, "notes_on_the_results": {"notes": ["The values leave out spin–orbit coupling, which takes the crystal's gap from 2.30 to 2.27 eV, and can move both band edges."]}, "run_times": {"this_property": ["The learned potential PET-OMat, first guess at the structure, which DFT may not use (25 atoms): 8 s on 4 vCPUs (Intel Xeon).", "The learned potential PET-OMat, screening and relaxations of candidate slabs, 3 runs (at most 128 atoms): from 87 s (1 face) to 12 min (14 faces) on 16 vCPUs (AMD EPYC), summing to 16 min.", "r²SCAN single point, 18 runs: from 17 s (75 atoms, 3 k-points, cell with vacuum) to 12 min (125 atoms, 52 k-points, cell with vacuum) on 16 vCPUs (AMD EPYC), summing to 53 min.", "r²SCAN single point, 5 runs (25 atoms): from 24 s (9 k-points, cell with vacuum) to 41 s (70 k-points) on 4 vCPUs (AMD EPYC), summing to 2.6 min.", "r²SCAN relaxation in a fixed cell, 8 runs (cell with vacuum): from 11 s (25 atoms, 12 k-points, 8 steps) to 3.2 min (125 atoms, 4 k-points, 10 steps) on 16 vCPUs (AMD EPYC), summing to 11 min.", "r²SCAN single point with band energies, 4 runs (cell with vacuum): from 73 s (50 atoms, 20 k-points, bands at 46 k-points) to 5.2 min (125 atoms, 10 k-points, bands at 26 k-points) on 16 vCPUs (AMD EPYC), summing to 14 min.", "r²SCAN single point with band energies, 2 runs (25 atoms, bands at 1 k-point): 20 s (32 k-points) and 21 s (30 k-points) on 4 vCPUs (AMD EPYC).", "HSE06 single point with band energies (25 atoms, 30 k-points, bands at 4 k-points): 47 s on 16 vCPUs (AMD EPYC).", "HSE06 single point, 3 runs (cell with vacuum): from 30 s (25 atoms, 9 k-points) to 2.0 min (75 atoms, 3 k-points) on 16 vCPUs (AMD EPYC), summing to 4.4 min.", "Together these used 27 vCPU-hours.", "These runs were for 5 cuts of its faces together."]}}